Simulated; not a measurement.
{"formula": "Sc2Ru3Sn5", "space_group": "I-43m", "property": "electric field gradients and quadrupole couplings", "method": {"name": "r²SCAN", "program": "dft", "known_error": "In our tests on 74 crystals, 83 quadrupole couplings of various elements lay typically 10% from the measured ones, and within 25% four times in five, though small ones can be far off."}, "notes": ["The gradients are for atoms at rest. Vzz is the tensor's principal value of largest size. A coupling is the size of eQVzz/h, for the isotope's tabulated quadrupole moment Q (Stone, IAEA, INDC(NDS)-0833, 2021). A site's number counts its element's sites in the structure's order.", "Spin–orbit coupling is left out, which can move the gradients at and beside Sn. In our tests it moved some heavy elements' by next to nothing, and Bi's in Bi₂Se₃ by over half."], "caution": "Some of these results are doubtful; see the notes after them.", "structure": {"cell": {"a": 9.323}, "sites": [["Sc", "8c", 0.1877, 0.1877, 0.1877], ["Ru", "12e", 0.3448, 0, 0], ["Sn", "8c", 0.3738, 0.3738, 0.3738], ["Sn", "12d", 0.25, 0.5, 0]], "relaxed_in": "r²SCAN", "starting_structure": "a guess, made by putting other elements into another crystal's structure, and relaxing or resizing it with learned potentials"}, "values": {"sites": {"Sc": {"Vzz_1e21_V_per_m2": 1.7, "asymmetry": 0.0, "Vzz_axis": "along ⟨111⟩ (towards a neighbouring Sn)", "isotope": "45Sc", "quadrupole_coupling_size_MHz": 9.07, "highest_NQR_line_MHz": 1.94}, "Ru": {"Vzz_1e21_V_per_m2": 8.16, "asymmetry": 0.02, "isotope": "101Ru", "quadrupole_coupling_size_MHz": 90.8, "highest_NQR_line_MHz": 27.2}, "Sn1": {"Vzz_1e21_V_per_m2": 29.0, "asymmetry": 0.0}, "Sn2": {"Vzz_1e21_V_per_m2": -14.6, "asymmetry": 0.0}}}, "ground_state": {"method": "r²SCAN", "program": "dft", "energy_above_hull_meV_per_atom": 36, "magnetic_order": "none"}, "notes_on_the_results": {"notes": ["Among the atoms of Sc, Vzz lies along 4 different directions.", "At Ru, Sn1 and Sn2, a coarser mesh of k-points may change the gradient by up to a quarter, or by 0.04 × 10²¹ V/m² where it is small."]}, "run_times": {"this_property": ["r²SCAN single point with electric field gradients (20 atoms, 8×8×8 k-mesh): 32 s on 16 vCPUs (Intel Xeon).", "r²SCAN single point with electric field gradients (20 atoms, 6×6×6 k-mesh): 68 s on 4 vCPUs (Intel Xeon).", "Together these used 13 vCPU-minutes."]}}